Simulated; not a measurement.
{"formula": "MoRh4Zn3", "space_group": "P4/mmm", "property": "optical response and colour of a metal", "method": {"name": "r²SCAN", "program": "dft", "known_error": "In our tests on 21 metals, its reflectance near 633 nm missed the measured one by 4 percentage points in the median, but by 19 to 28 in copper, TiN and AuAl₂, and in an earlier test by 38 in VN."}, "notes": ["The spectrum is that of independent particles, without local fields or spin–orbit coupling. The free electrons' damping isn't calculated, but taken as 0.1 eV. The transitions between bands are smeared by 0.1 eV, and their lifetimes, which would smooth peaks and dips, are left out.", "A reflectance is a flat surface's at normal incidence, and the colour is that of its mirror reflection in daylight. They and ε are means over polarisations. The film is free-standing and has that mean ε, and the sunlight is AM1.5G. The sphere is far smaller than the wavelength, and a value for a range is a mean over photon energy.", "The lowest plasmon is taken as the first energy at which ε₁ rises through zero with an ε₂ under 2, or under 5 if that zero is sharp. The strongest peak of energy loss can lie far higher. Over 8 eV ε₁ often grazes zero, so the plasmon can be many eV wide, and another zero could have counted. Its energy hasn't been tested against measurement."], "values": {"unscreened_plasma_energy_of_free_electrons_eV": 3.1, "least_unscreened_plasma_energy_over_polarisations_eV": 2.74, "polarisation_of_plasmon_and_onset": "along c", "lowest_plasmon_eV": 13.81, "interband_onset_eV": null, "reflectance_percent": {"450 nm": 64, "550 nm": 61, "633 nm": 58, "650 nm": 58}, "permittivity_at_633_nm": {"ε1": 12, "ε2": 34}, "interband_ε2": {"0.5 eV": 50, "0.75 eV": 33, "1 eV": 40, "1.25 eV": 31, "1.5 eV": 29, "2 eV": 34, "3 eV": 23, "5 eV": 7.6}, "colour_CIELAB": {"L*": 82, "a*": -1, "b*": -3, "C*": 3}, "sunlight_absorbed_by_an_opaque_piece_percent": 40, "daylight_through_a_10_nm_film_percent": 11, "width_of_hyperbolic_range_eV": 0.0, "absorption_of_a_small_sphere_in_water_um2_per_um3": {"400 to 700 nm": 7.9, "700 to 1350 nm": 3.3}, "mean_interband_ε2_from_800_to_2500_nm": 35}, "structure": {"cell": {"a": 4.206, "c": 6.19}, "sites": [["Mo", "1a", 0, 0, 0], ["Rh", "4i", 0, 0.5, 0.2507], ["Zn", "1b", 0, 0, 0.5], ["Zn", "1c", 0.5, 0.5, 0], ["Zn", "1d", 0.5, 0.5, 0.5]], "relaxed_in": "r²SCAN", "starting_structure": "a calculated one from the Alexandria database"}, "ground_state": {"method": "r²SCAN", "program": "dft", "energy_above_hull_meV_per_atom": 16, "magnetic_order": "none"}, "notes_on_the_results": {"notes": ["The free electrons' plasma energy is 3.10 eV (2.7 across c and 3.7 along c). The plasmon is given for light polarised along c, where the crystal conducts best. That polarisation's ε₁ first rises through zero at 0.75 eV, but with an ε₂ of 26 that is too damped to count as a plasmon. The lowest zero that is sharp, or has little loss, is the plasmon at 13.81 eV.", "Up to 8 eV, the mean ε₂ of the transitions between bands has a local peak of 36 at 2.3 eV. For light polarised along c, the ε₂ of the transitions between bands is already over 1 at 0.3 eV, the lowest energy that is looked at, so no onset is given. A clear window, in which it stays under 1 just above the plasmon, is looked for only where the plasmon lies under 5 eV.", "At 633 nm, depending on the polarisation, it reflects 59% across c and 56% along c, a contrast of 3 points.", "The absorption of a small sphere of it in water has no strong, clear peak between 0.5 and 5 eV, but rises to 71 μm² per μm³ by 5 eV. The sphere's plasmon needs ε₁ near −3.5 and a small ε₂.", "From 0.34 eV to 0.75 eV, ε₁ is negative for one polarisation and positive for another, and that is the widest of several such stretches. But to count as hyperbolic it has to be larger in size than ε₂ in both, and no such range is 0.05 eV wide. Within that stretch it comes nearest at 0.65 eV, where ε is 20 + 42i across c and −17 + 36i along c."]}, "run_times": {"this_property": ["r²SCAN single point with independent-particle optics (8 atoms, 500 k-points, 121 bands, k·p interpolation between the k-points): 94 s on 4 vCPUs (AMD EPYC)."]}}